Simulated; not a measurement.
{"formula": "HoGa3", "space_group": "P6_3/mmc", "property": "Bader charges", "method": {"name": "r²SCAN, with Bader's analysis of the density", "program": "our DFT code", "known_error": "In our tests on ten compounds of lanthanides with 4f in the core, our DFT code's charge on the lanthanide was 0.03 to 0.08 e higher than VASP's, and no other element's differed by more."}, "notes": ["Sites are numbered by element in the order of the structure's list, and are given only where an element's atoms differ by 0.05 e or more.", "A Bader charge is not an oxidation state: in a salt it's usually smaller, and in an alloy it also counts how the atoms share the space.", "Our own script averages the atoms' charges, and gives any maximum of the density on a bond between two like atoms of a non-metal or metalloid to those atoms.", "Electrons between the atoms, as in an electride, count as an atom's unless the density has a maximum there.", "The remaining notes are on the crystal's structure and ground state.", "A real form can lie above another if it is made at high pressure or temperature. DFT can also misrank two forms, as r²SCAN puts rutile above anatase, and hcp Co above bcc.", "Ho is calculated as trivalent, with its 4f electrons held in the core, so their moment and levels are left out. Its PAW file is pslibrary's, regenerated with an added f projector that was set by agreement with VASP."], "structure": {"cell": {"a": 6.089, "c": 13.975}, "sites": [["Ho", "2b", 0, 0, 0.25], ["Ho", "4f", "1/3", "2/3", 0.0934], ["Ga", "6h", 0.5236, 0.0472, 0.25], ["Ga", "12k", 0.1685, 0.337, 0.5812]], "relaxed_in": "r²SCAN", "starting_structure": "a measured one from the Crystallography Open Database"}, "values": {"mean_charges_e": {"Ho": 1.4, "Ga": -0.47}, "charges_of_unlike_sites_e": {"Ga1": -0.51, "Ga2": -0.45}, "mean_basin_volumes_Å3": {"Ho": 16.2, "Ga": 19.5}}, "ground_state": {"method": "r²SCAN", "program": "our DFT code", "energy_above_hull_meV_per_atom": 13, "magnetic_order_without_4f_moments": "none"}, "notes_on_the_results": {"notes": ["The remaining notes are on the crystal's structure and ground state.", "The crystal lies 13 meV per atom above another structure of this formula, one from the Materials Project in space group P6_3/mmc too but with its atoms arranged differently."]}, "run_times": {"this_property": ["Our DFT code, r²SCAN single point with Bader charges (24 atoms, 256 k-points): 39 s on 16 vCPUs (Intel Xeon)."]}}